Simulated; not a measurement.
{"formula": "Eu2(C2O4)(HPO3)2·4H2O", "space_group": "P-1", "property": "relaxed structure and formation energy", "method": {"name": "r²SCAN", "program": "dft", "known_error": "On oxides and halides in our tests, it missed measured formation enthalpies by 0.07 eV per atom and volumes by 1% on average. Its competing phases and elements may have used one too. Put on one zero, their energies agreed within 0.13 meV per atom in nine of ten, but about one magnetic run in fifty ended in another state."}, "notes": ["The hull is built from a list of measured and predicted phases of these elements, in the same method. Most of those were relaxed by a learned potential and then loosely by DFT, which in a few left the potential's cell as it was.", "The formula unit of a net moment is EuH₅CPO₇.", "The formation energy leaves out zero-point energy, which matters with so much hydrogen.", "A label such as H1 counts that element's sites, in the structure's order.", "Our list of phases has no other structure of this formula, so none was compared.", "r²SCAN puts Eu's filled 4f levels too high, which narrows the gap of a compound of divalent Eu or closes it, and its volume can be 5% too small. It also binds trivalent Eu too weakly, by about 0.6 eV for each Eu atom beyond its usual error, in our test against measurement.", "Beside the open 4f shell of trivalent Ce, Eu or Yb, the gap in r²SCAN usually opens at the 4f levels, and was 4 to 8 times too narrow in our tests on five oxides.", "r²SCAN can choose the wrong magnetic order, or give one to a crystal that really has none."], "caution": "Some of these results are doubtful; see the notes after them.", "structure": {"cell": {"a": 6.562, "b": 6.962, "c": 7.596, "alpha": 110.26, "beta": 94.99, "gamma": 90.3}, "sites": [["Eu", "2i", 0.129, 0.2217, 0.4356], ["H", "2i", 0.1775, 0.5174, 0.8258], ["H", "2i", 0.2855, 0.3292, 0.8654], ["H", "2i", 0.3849, 0.7084, 0.2947], ["H", "2i", 0.5552, 0.1604, 0.9413], ["H", "2i", 0.5356, 0.7606, 0.8668], ["C", "2i", 0.0712, 0.9127, -0.0005], ["P", "2i", 0.328, 0.742, 0.4755], ["O", "2i", 0.0686, 0.7642, 0.8472], ["O", "2i", 0.1791, 0.932, 0.149], ["O", "2i", 0.1787, 0.5673, 0.4641], ["O", "2i", 0.1999, 0.936, 0.5339], ["O", "2i", 0.2053, 0.3722, 0.7708], ["O", "2i", 0.4349, 0.2215, 1.0008], ["O", "2i", 0.4775, 0.2385, 0.3951]], "relaxed_in": "r²SCAN", "before_relaxation": {"source": "a measured one from the Crystallography Open Database", "space_group": "P-1", "cell": {"a": 6.562, "b": 6.944, "c": 7.741, "alpha": 111.37, "beta": 95.49, "gamma": 90.82}, "sites": [["Eu", "2i", 0.127, 0.2211, 0.4327], ["H", "2i", 0.1733, 0.5126, 0.8428], ["H", "2i", 0.273, 0.329, 0.8363], ["H", "2i", 0.3622, 0.7204, 0.2978], ["H", "2i", 0.4887, 0.0841, 0.8984], ["H", "2i", 0.4963, 0.7233, 0.8776], ["C", "2i", 0.059, 0.9054, 0.0015], ["P", "2i", 0.3283, 0.7482, 0.4796], ["O", "2i", 0.0519, 0.7565, 0.8487], ["O", "2i", 0.1545, 0.9193, 0.1527], ["O", "2i", 0.1818, 0.5722, 0.4746], ["O", "2i", 0.1989, 0.9407, 0.5348], ["O", "2i", 0.2043, 0.3773, 0.7628], ["O", "2i", 0.4237, 0.2129, 0.9923], ["O", "2i", 0.4743, 0.2254, 0.3962]]}}, "values": {"formation_energy_eV_per_atom": -1.672, "energy_above_hull_meV_per_atom": 108, "cohesive_energy_eV_per_atom": 4.66, "band_gap_eV": 0.55, "gap_is_direct": true, "least_direct_gap_eV": 0.55, "density_g_per_cm3": 3.2, "volume_Å3_per_atom": 10.8, "magnetic_order": "ferromagnetic", "kind_of_order_is_decided_in_this_method": false, "net_moment_μB_per_formula_unit": 6.0, "dimensions_of_bonding": 3, "is_polar": false, "nearest_neighbours_Å": {"H–O": 0.97, "C–O": 1.25, "H–P": 1.4, "P–O": 1.52, "Eu–O": 2.34}, "neighbours": {"Eu": "8 O at 2.34 to 2.52 Å", "H1, H4 and H5": "1 O at 0.97 to 0.98 Å, facing 1 O at 1.82 to 1.99 Å (O–H···O 159 to 172°)", "H2": "1 O at 0.98 Å, facing 1 O at 1.72 Å (O–H···O 171°)", "H3": "1 P at 1.40 Å", "C": "2 O at 1.25 and 1.26 Å (126° apart) and 1 C at 1.54 Å", "P": "1 H at 1.40 Å and 3 O (1 at 1.52, 1 at 1.53 and 1 at 1.55 Å)", "O1 and O2": "1 C at 1.25 to 1.26 Å and 1 Eu at 2.44 to 2.45 Å", "O3 and O4": "1 P at 1.53 to 1.55 Å and 2 Eu at 2.36 to 2.52 Å", "O5": "2 H at 0.98 Å (109° apart) and 1 Eu at 2.40 Å", "O6": "2 H at 0.97 Å (105° apart)", "O7": "1 P at 1.52 Å and 1 Eu at 2.34 Å"}, "shortest_distances_of_other_pairs_Å": {"Eu–Eu": 3.96}, "lowest_mixture_of_other_formulas": [{"formula": "H2O", "space_group": "Cmc2_1", "share_of_atoms": 0.5, "formation_energy_eV_per_atom": -1.045, "structure_is_from": "the Materials Project"}, {"formula": "EuPO4", "space_group": "P2_1/c", "share_of_atoms": 0.4, "formation_energy_eV_per_atom": -2.972, "structure_is_from": "the Materials Project"}, {"formula": "CO2", "space_group": "Pa-3", "share_of_atoms": 0.05, "formation_energy_eV_per_atom": -1.365, "structure_is_from": "the Materials Project"}, {"formula": "C", "share_of_atoms": 0.05}], "energy_above_that_mixture_meV_per_atom": 108}, "measured": ["Measured at an unlisted temperature: a = 6.562 Å, b = 6.944 Å, c = 7.741 Å, α = 111.37°, β = 95.49° and γ = 90.82° (Wang et al., Chemistry of Materials, 2008; COD 4001159). The relaxed volume is 0.7% smaller. In the measured cell, the relaxed fractional coordinates put every atom but H within 0.20 Å of its measured place, and every H within 0.65 Å. A measured place of H is often rough, above all where it was found with X-rays, which hardly see H and put it too near the atom that it is bonded to.", "Measured: volume 10.88 Å³/atom (296 K, diffraction)."], "notes_on_the_results": {"notes": ["DFT reaches this structure both by itself and after a learned potential has taken the relaxation's first steps. No distortion of lower symmetry was looked for, except any that an order of spins or orbitals brings, so the crystal may be unstable against one.", "The lowest orders that were compared lie within 1 meV per magnetic atom of each other, so in this method the crystal would order only below about 10 K, if at all, unless other pairs of spins couple more strongly.", "Through its 8 O, Eu shares edges with 2 Eu and 1 P, and corners with 3 P. Through its 3 O, P shares an edge with 1 Eu, and corners with 3 Eu. That count leaves out C.", "The formation energy is relative to distorted bcc Eu (antiferromagnetic in r²SCAN), H₂ molecules, graphite, black P (measured enthalpies usually start from red P or else from white P, which lies higher) and O₂ molecules.", "Its Eu has a moment of about 6 μB, which marks it as trivalent, or nearly so. The real trivalent ion has no moment in its ground state, since its orbital moment, which is left out here, cancels its spin. r²SCAN also puts its one empty majority-spin 4f level at or just above the Fermi level, which closes any real gap or makes it far too narrow.", "The magnetic order is undecided, since the lowest states are too close to rank with confidence.", "The gap depends on the order: in r²SCAN and on the same k-points, another state, with opposed spins and no net moment, has a gap that is 0.07 eV wider.", "The band gap is direct, at the zone-boundary point k = (0, 0.5, −0.5). Both edges of the gap belong to the majority spin. Here k is in the reciprocal axes of the conventional cell."]}, "run_times": {"relaxation_and_ground_state": ["The learned potential PET-OMat, first guess at the structure, which DFT may not use (30 atoms): 14 s on 4 vCPUs (AMD EPYC).", "r²SCAN single point, 26 runs (spin-polarised): from 8 s (30 atoms, 36 k-points, light settings) to 48 s (30 atoms, 144 k-points) on 16 vCPUs, summing to 7.9 min.", "r²SCAN relaxation, 5 runs (spin-polarised): from 34 s (30 atoms, 36 k-points, 9 steps) to 60 s (60 atoms, 72 k-points, 2 steps) on 16 vCPUs (AMD EPYC), summing to 3.7 min.", "r²SCAN single point with band energies, 2 runs (30 atoms, 144 k-points, spin-polarised): 33 s (bands at 22 k-points) and 55 s (bands at 197 k-points) on 16 vCPUs (AMD EPYC).", "Together these used 3.5 vCPU-hours."]}}